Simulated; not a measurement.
{"formula": "MgZrAu2", "space_group": "P4/mmm", "property": "plasma frequency and Fermi velocity", "method": {"name": "r²SCAN", "program": "The DFT code and BoltzTraP2 26.3.1", "known_error": "In our tests on 28 metals, its plasma frequencies missed the measured ones by 13% in the median and were mostly too high, most of all in the magnets Fe and FeSn, at 1.7 and 2.6 times the measured."}, "notes": ["BoltzTraP2 interpolated the bands from 252 irreducible k-points. The sums over the Fermi surface are at 300 K, without spin–orbit coupling. The plasma frequency is Drude's, unscreened. All electrons are taken to have one mean free path λ, which isn't calculated. Correlations that make electrons heavier are left out.", "These are the figures of the magnetic order that is given, and can change much with that order.", "The remaining notes are on the crystal's structure and ground state.", "r²SCAN can give a metal moments that are too large, or that the real one lacks, and can choose the wrong order."], "caution": "The crystal's structure or ground state is in some doubt; see the notes after the results.", "structure": {"cell": {"a": 3.209, "c": 7.237}, "sites": [["Mg", "1a", 0, 0, 0], ["Zr", "1b", 0, 0, 0.5], ["Au", "2h", 0.5, 0.5, 0.2361]], "relaxed_in": "r²SCAN", "starting_structure": "a calculated one from the Open Quantum Materials Database"}, "values": {"plasma_frequency_eV": 6.31, "rms_fermi_velocity_1e5_m_per_s": 7.8, "resistivity_times_mean_free_path_1e-16_ohm_m2": 10.1, "lowest_plasma_frequency_eV": 5.36, "highest_plasma_frequency_eV": 6.74, "resistivity_times_mean_free_path_along_best_axis_1e-16_ohm_m2": 8.78, "resistivity_times_mean_free_path_along_worst_axis_1e-16_ohm_m2": 14.2, "spin_polarisation_of_current_percent": 2}, "ground_state": {"method": "r²SCAN", "program": "dft", "energy_above_hull_meV_per_atom": 50, "magnetic_order": "ferromagnetic", "kind_of_order_is_decided_in_this_method": false}, "notes_on_the_results": {"notes": ["The plasma frequency is 6.74 eV in the ab plane and 5.36 along c, with a root mean square of 6.31.", "The resistivity times λ is 8.78 × 10⁻¹⁶ Ω m² in the ab plane and 14.2 along c, with a harmonic mean of 10.1.", "The mean plasma frequency is 4.51 eV for the majority spin and 4.42 eV for the minority spin, which add in squares. In these sums the two spins have 0.29 and 0.18 states per eV and atom, with root-mean-square velocities of 7.10 and 8.81 × 10⁵ m/s. With one relaxation time, the current's spin polarisation is 2%, in favour of the majority spin.", "The remaining notes are on the crystal's structure and ground state.", "The crystal lies 50 meV per atom above another structure of this formula, one from the Materials Project in space group Fm-3m.", "The magnetic order is undecided, since the lowest states are too close to rank with confidence."]}, "run_times": {"this_property": ["r²SCAN single point with band energies, 3 runs (4 atoms, 3,072 k-points, spin-polarised): from 8 s (bands at 252 k-points) to 16 s (bands at 320 k-points) on 16 vCPUs, summing to 35 s.", "BoltzTraP2, band interpolation and Boltzmann transport, 2 runs (4 atoms, 8 bands): 15 s (252 irreducible k-points) and 17 s (105 irreducible k-points) on 4 vCPUs (AMD EPYC).", "Together these used 11 vCPU-minutes."]}}